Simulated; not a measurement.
{"formula": "Ti5PdPt2", "space_group": "P-4m2", "property": "optical response and colour of a metal", "method": {"name": "r²SCAN", "program": "dft", "known_error": "In our tests on 21 metals, its reflectance near 633 nm missed the measured one by 4 percentage points in the median, but by 19 to 28 in copper, TiN and AuAl₂, and in an earlier test by 38 in VN."}, "notes": ["The spectrum is that of independent particles, without local fields or spin–orbit coupling. The free electrons' damping isn't calculated, but taken as 0.1 eV. The transitions between bands are smeared by 0.1 eV, and their lifetimes, which would smooth peaks and dips, are left out.", "A reflectance is a flat surface's at normal incidence, and the colour is that of its mirror reflection in daylight. They and ε are means over polarisations. The film is free-standing and has that mean ε, and the sunlight is AM1.5G. The sphere is far smaller than the wavelength, and a value for a range is a mean over photon energy.", "The lowest plasmon is taken as the first energy at which ε₁ rises through zero with an ε₂ under 2, or under 5 if that zero is sharp. The strongest peak of energy loss can lie far higher. Over 8 eV ε₁ often grazes zero, so the plasmon can be many eV wide, and another zero could have counted. Its energy hasn't been tested against measurement."], "structure": {"cell": {"a": 4.976, "c": 5.04}, "sites": [["Ti", "1a", 0, 0, 0], ["Ti", "4k", 0.2555, 0.5, 0.2627], ["Pd", "1d", 0, 0, 0.5], ["Pt", "2g", 0, 0.5, 0.7782]], "relaxed_in": "r²SCAN", "starting_structure": "a guess, made by putting other elements into another crystal's structure, and relaxing or resizing it with learned potentials"}, "values": {"unscreened_plasma_energy_of_free_electrons_eV": 3.19, "least_unscreened_plasma_energy_over_polarisations_eV": 2.47, "polarisation_of_plasmon_and_onset": "across c", "lowest_plasmon_eV": 12.26, "interband_onset_eV": null, "reflectance_percent": {"450 nm": 51, "550 nm": 52, "633 nm": 59, "650 nm": 59}, "permittivity_at_633_nm": {"ε1": -4.3, "ε2": 21}, "interband_ε2": {"0.5 eV": 86, "0.75 eV": 63, "1 eV": 51, "1.25 eV": 42, "1.5 eV": 35, "2 eV": 20, "3 eV": 18, "5 eV": 11}, "plasmonic_quality_−ε1/ε2_at_633_nm": 0.21, "colour_CIELAB": {"L*": 78, "a*": 4, "b*": 2, "C*": 5}, "sunlight_absorbed_by_an_opaque_piece_percent": 39, "daylight_through_a_10_nm_film_percent": 25, "width_of_hyperbolic_range_eV": 0.0, "absorption_of_a_small_sphere_in_water_um2_per_um3": {"400 to 700 nm": 14, "700 to 1350 nm": 3.9}, "mean_interband_ε2_from_800_to_2500_nm": 53}, "ground_state": {"method": "r²SCAN", "program": "dft", "energy_above_hull_meV_per_atom": 0, "magnetic_order": "none"}, "notes_on_the_results": {"notes": ["The free electrons' plasma energy is 3.19 eV (3.5 across c and 2.5 along c). The plasmon is given for light polarised across c, where the crystal conducts best. That polarisation's ε₁ first rises through zero at 2.57 eV, but with an ε₂ of 17 that is too damped to count as a plasmon. The lowest zero that is sharp, or has little loss, is the plasmon at 12.26 eV.", "For light polarised across c, the ε₂ of the transitions between bands is already over 1 at 0.3 eV, the lowest energy that is looked at, so no onset is given. A clear window, in which it stays under 1 just above the plasmon, is looked for only where the plasmon lies under 5 eV.", "At 633 nm, depending on the polarisation, it reflects 61% across c and 55% along c, a contrast of 6 points.", "The absorption of a small sphere of it in water has no strong, clear peak between 0.5 and 5 eV, but rises to 47 μm² per μm³ by 5 eV. The sphere's plasmon needs ε₁ near −3.5 and a small ε₂.", "From 0.31 eV to 1.41 eV, ε₁ is negative for one polarisation and positive for another, and that is the widest of several such stretches. But to count as hyperbolic it has to be larger in size than ε₂ in both, and no such range is 0.05 eV wide. Within that stretch it comes nearest at 1.04 eV, where ε is −9.8 + 54i across c and 7.1 + 41i along c."]}, "run_times": {"this_property": ["r²SCAN single point with independent-particle optics (8 atoms, 432 k-points, 137 bands, k·p interpolation between the k-points): 86 s on 4 vCPUs (AMD EPYC)."]}}